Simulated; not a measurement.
{"formula": "Tb(CH3ON)2(HCO2)3", "space_group": "C2", "property": "Bader charges", "method": {"name": "r²SCAN, with Bader's analysis of the density", "program": "our DFT code", "known_error": "In our tests on ten compounds of lanthanides with 4f in the core, our DFT code's charge on the lanthanide was 0.03 to 0.08 e higher than VASP's, and no other element's differed by more."}, "notes": ["Sites are numbered by element in the order of the structure's list, and are given only where an element's atoms differ by 0.05 e or more.", "A Bader charge is not an oxidation state: in a salt it's usually smaller, and in an alloy it also counts how the atoms share the space.", "Our own script averages the atoms' charges, and gives any maximum of the density on a bond between two like atoms of a non-metal or metalloid to those atoms.", "The remaining notes are on the crystal's structure and ground state.", "Another structure of this formula may hold other molecules, as an isomer does, and then isn't a form of the same compound.", "Tb is calculated as trivalent, with its 4f electrons held in the core, so their moment and levels are left out. Its PAW file is pslibrary's, regenerated with an added f projector that was set by agreement with VASP.", "Tb's filled 4f level can really lie above the anions' bands, and narrow the gap greatly.", "The gap in r²SCAN is usually too narrow, unless a real 4f level lies inside it."], "caution": "The crystal's structure or ground state is in some doubt; see the notes after the results.", "structure": {"cell": {"a": 11.339, "b": 7.078, "c": 6.542, "beta": 109}, "sites": [["N", "4c", 0.1506, 0, 0.9709], ["H", "2a", 0, 0.3987, 0], ["H", "4c", 0.0128, 0.0217, 0.6829], ["H", "4c", 0.1245, 0.8637, 0.9758], ["H", "4c", 0.1883, 0.8549, 0.393], ["H", "4c", 0.2184, 0.0591, 0.0978], ["Tb", "2b", 0, 0.4824, 0.5], ["C", "2a", 0, 0.553, 0], ["C", "4c", 0.089, 0.0992, 0.7998], ["C", "4c", 0.2395, 0.7813, 0.5446], ["O", "4c", 0.004, 0.6366, 0.8321], ["O", "4c", 0.1123, 0.2663, 0.7673], ["O", "4c", 0.1469, 0.3131, 0.3706], ["O", "4c", 0.177, 0.67, 0.6205]], "relaxed_in": "r²SCAN", "starting_structure": "a measured one from the Crystallography Open Database"}, "values": {"mean_charges_e": {"N": -1.33, "H": 0.26, "Tb": 2.34, "C": 1.66, "O": -1.29}, "charges_of_unlike_sites_e": {"H1": 0.1, "H2": 0.07, "H3": 0.49, "H4": 0.06, "H5": 0.5, "C1": 1.7, "C2": 1.57, "C3": 1.73}, "mean_basin_volumes_Å3": {"N": 16.9, "H": 4.7, "Tb": 13.5, "C": 6.3, "O": 15.7}}, "ground_state": {"method": "r²SCAN", "program": "our DFT code", "energy_above_hull_meV_per_atom": 122, "magnetic_order_without_4f_moments": "none"}, "notes_on_the_results": {"notes": ["The remaining notes are on the crystal's structure and ground state.", "Another structure of this formula, a measured one (COD 1562662) in space group C222_1, lies 6 meV per atom below the crystal."]}, "run_times": {"this_property": ["Our DFT code, r²SCAN single point with Bader charges (25 atoms, 180 k-points): 17 s on 16 vCPUs (AMD EPYC)."]}}